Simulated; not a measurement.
{"fragment": "Ir(cod)Cp", "formula": "IrC13H17", "abbreviations": {"cod": "1,5-cyclooctadiene, C8H12", "Cp": "cyclopentadienyl, C5H5"}, "face": "Ir(100)", "about": "Part of a network of reactions for the thermal atomic layer deposition of Ir on itself. The slab was cut from the crystal at rev-vdW-DF2's lattice (a = 3.859 Å), and is 7.7 Å thick, with its lowest 60% of atoms held. In rev-vdW-DF2 its surface energy is 22% above that of the lowest face that was tried, (111). In rev-vdW-DF2's tests of this slab with Cl, CO and an adatom, a finer k-mesh than the energies' moved an energy of adsorption by up to 0.009 eV (0.5%), a wider cell (where the site was the same) by 0.02 eV (0.9%), and more held layers by 0.06 eV (3.3%), where the percentages are of those energies' mean size. This face is as it was cut. A real clean Ir(100) takes on a denser, nearly hexagonal top layer, which many adsorbates undo, and which wasn't calculated.", "method": "Plane-wave PAW DFT. rev-vdW-DF2 made the structures and vibrations, from starts that learned potentials proposed, and r²SCAN+rVV10, optB88-vdW and RPBE are single points on those structures. optB88-vdW is close kin to rev-vdW-DF2, so their agreement shows little, and RPBE has no dispersion, so it binds large fragments too weakly. A star marks what is adsorbed. Each fragment is alone in its cell on a clean face, where a film that grows is crowded and rough. Energies are electronic, with no zero-point energy unless they say so. The slab is Ir125, with its lowest 75 atoms held, in a cell of 1.86 nm² by 30 Å, with a dipole correction. Its k-mesh is 2×2 shifted for structures and 3×3 shifted for energies, which are extrapolated from a Gaussian smearing of 0.2 eV. Each energy had a search for lower electronic states. rev-vdW-DF2's also tested for a magnet, and the other methods have spin only where it found one. Free molecules and solids were relaxed in rev-vdW-DF2 too, in cells and meshes of their own, and each method has one cutoff for them and the slab. Atoms count as bonded within 1.22 times the sum of their covalent radii plus 0.1 Å, and hollows of different stacking aren't told apart. Wavenumbers are with the slab held still, so by the reduced mass the stretch of a bond to one of its atoms is too low, by up to about half where that atom is much the lighter.", "search": "The learned potential PET-MAD relaxed 112 starts, which were made by bringing the free molecule down onto the face, so a form that lies behind a barrier isn't among them. It then tried 96 changes to the lowest. Another learned potential relaxed 144 more starts. DFT relaxed 4 of the proposed structures. Its metal stayed off the slab. ", "known_errors": ["Against 9 binding energies of H, O and small molecules on Ru, Rh and Ir, derived from measurements, the mean absolute error was 0.33 eV (29% of the mean size) in rev-vdW-DF2, 0.49 (43%) in r²SCAN+rVV10, 0.33 (29%) in optB88-vdW and 0.29 (25%) in RPBE. In rev-vdW-DF2, all of them were too strong. RPBE's error is mostly that of NH₃ and two alkanes, which it binds too weakly or not at all. In rev-vdW-DF2, 7 differences between them of over 0.2 eV (0.61 on average) were 25% off, and 100% had the right sign. So rev-vdW-DF2 missed our pass mark (0.2 eV and 25%, with differences under 50% off and 85% right in sign). Trends between faces are barely tested. No measured case had a halogen, a precursor or a large ligand, or was on Mo or a compound.", "In all 26 whole reactions that were checked against tabulated enthalpies (of metal halides, carbonyls and RuO₄), all four methods put the way from the gaseous precursor to the film too far uphill, by a mean 1.6 to 1.9 eV a molecule (47% to 57% of the mean size). Their spread doesn't show this error, and how it's shared among the steps is unknown.", "A random 75 early fragments were searched again, about three times as hard and from another seed. In rev-vdW-DF2 that found a state over 0.1 eV lower (3% of a mean formation energy) in 6 of them, by at most 0.8 eV. The larger ones among them had had about 50 to 65 starts on PET-MAD, where later ones have 112."], "adsorption_energy_eV": {"reaction": "Ir(cod)Cp(g) → Ir(cod)(Cp)*", "rev-vdW-DF2": -1.78, "r²SCAN+rVV10": -2.21, "optB88-vdW": -1.71, "RPBE": -0.07, "range": "2.14 eV, 148% of their mean size (0.50 eV without RPBE)", "signs": "agree"}, "formation_energy_eV": {"reaction": "Ir(solid) + 13 CH4(g) → Ir(cod)(Cp)* + 17.5 H2(g)", "rev-vdW-DF2": 12.56, "r²SCAN+rVV10": 13.84, "optB88-vdW": 12.61, "RPBE": 16.12, "range": "3.56 eV, 26% of their mean size (1.28 eV without RPBE)", "signs": "agree"}, "desorption": {"about": "Whole, by detailed balance with an ideal gas, assuming that every collision sticks with no barrier, on 15 sites a nm². It may react sooner. The adsorbate's atoms vibrate harmonically on a rigid slab, with imaginary modes and those under 50 cm⁻¹ raised to that, which understates the entropy of what is loosely bound.", "°C": [200, 300, 400], "rev-vdW-DF2_zero_point_change_on_adsorbing_eV": -0.07, "free_energy_of_adsorption_at_10_Pa_eV": {"rev-vdW-DF2": [-0.44, -0.17, 0.11], "r²SCAN+rVV10": [-0.87, -0.6, -0.32], "optB88-vdW": [-0.38, -0.1, 0.17]}, "log10_rate_constant_per_s": {"rev-vdW-DF2": [-1.1, 2.1, 4.4], "r²SCAN+rVV10": [-5.7, -1.7, 1.1], "optB88-vdW": [-0.4, 2.7, 4.8], "range": [5.3, 4.4, 3.7]}, "unbound_at_this_structure_or_too_weakly_bound_for_a_rate_in": ["RPBE"]}, "in_rev-vdW-DF2": {"bonded": "C to 1 Ir (×5)", "bonds_to_the_slab_Å": {"C22–Ir(s)": [2.17], "C24–Ir(s)": [2.16], "C26–Ir(s)": [2.25], "C28–Ir(s)": [2.39], "C30–Ir(s)": [2.43]}, "own_bonds_Å": {"Ir1–C2": 2.1, "Ir1–C4": 2.1, "C2–C4": 1.44, "C4–C6": 1.52, "C6–C9": 1.54, "Ir1–C12": 2.1, "C9–C12": 1.51, "Ir1–C14": 2.12, "C12–C14": 1.44, "C14–C16": 1.52, "C2–C19": 1.51, "C16–C19": 1.54, "C22–C24": 1.51, "Ir1–C26": 2.36, "C24–C26": 1.51, "Ir1–C28": 2.28, "C26–C28": 1.48, "Ir1–C30": 2.26, "C22–C30": 1.49, "C28–C30": 1.47}, "bader_charge_e": 0.16, "bader_charges_e": {"Ir1": 0.52, "C2": -0.07, "C4": -0.06, "C6": 0.05, "C9": 0.06, "C12": -0.07, "C14": -0.09, "C16": 0.05, "C19": 0.06, "C22": -0.12, "C24": -0.13, "C26": -0.21, "C28": -0.16, "C30": -0.19}, "work_function_eV": {"clean": 5.81, "with_it": 4.26}, "d_band_centre_of_the_bonded_atoms_when_clean_eV": -2.03, "largest_move_of_a_slab_atom_Å": 0.1, "wavenumbers_cm-1": "26 32 46 51 67 71 93 134 162 166 175 248 254 294 322 336 379 397 413 449 487 502 526 556 584 677 683 701 729 752 774 795 799 800 820 821 847 860 867 887 892 905 911 921 959 964 972 987 990 991 996 1059 1071 1143 1153 1165 1175 1192 1197 1214 1218 1225 1274 1281 1284 1287 1313 1315 1344 1346 1401 1417 1430 1433 1442 1467 2908 2914 2954 2961 2966 2969 2986 2990 2991 2996 2997 3010 3014 3019 3049 3096 3111", "structure_Å": "Ir1 0.00 0.00 4.18; C2 -1.48 -0.64 5.53; H3 -2.31 -1.09 4.97; C4 -1.41 0.80 5.53; H5 -2.18 1.32 4.96; C6 -0.80 1.60 6.67; H7 -1.36 2.54 6.79; H8 -0.93 1.05 7.61; C9 0.69 1.91 6.41; H10 0.77 2.87 5.88; H11 1.24 2.03 7.36; C12 1.35 0.85 5.56; H13 2.25 1.20 5.03; C14 1.26 -0.56 5.80; H15 2.08 -1.18 5.41; C16 0.52 -1.15 7.00; H17 1.05 -2.05 7.34; H18 0.54 -0.44 7.83; C19 -0.93 -1.53 6.63; H20 -0.95 -2.56 6.26; H21 -1.59 -1.50 7.52; C22 -0.64 -1.31 2.07; H23 -1.06 -2.16 2.63; C24 0.87 -1.15 2.04; H25 1.48 -1.83 2.65; C26 1.14 0.34 2.14; H27 2.07 0.75 2.55; C28 -0.16 1.06 2.17; H29 -0.26 2.12 2.39; C30 -1.22 0.05 2.28; H31 -2.27 0.25 2.48; Ir(s) -1.26 -1.70 0.03; Ir(s) 1.46 -1.68 0.03; Ir(s) 1.50 1.05 0.04; Ir(s) -1.31 1.08 0.08"}, "run_times": ["a search for a fragment's poses with the learned potential PET-MAD (156 atoms): 2,049 s on 16 vCPUs (Intel Xeon).", "relaxations with a learned potential, and not DFT (156 atoms): 22 s on one shared H100.", "rev-vdW-DF2 relaxation of a slab, 5 runs (125 to 156 atoms): 186 to 2,152 s each on 16 vCPUs (AMD EPYC, Intel Xeon).", "a run of the DFT code that needed more memory, 2 runs (125 to 156 atoms): 231 to 269 s each on 16 vCPUs (AMD EPYC).", "rev-vdW-DF2 single point on a slab, with a search for lower electronic states, 2 runs (125 to 156 atoms): 580 to 959 s each on 32 vCPUs (AMD EPYC).", "r²SCAN+rVV10 single point on a slab, with a search for lower electronic states, 2 runs (125 to 156 atoms): 1,051 to 1,115 s each on 16 vCPUs (Intel Xeon).", "optB88-vdW single point on a slab, with a search for lower electronic states, 2 runs (125 to 156 atoms): 213 to 307 s each on 16 vCPUs (AMD EPYC, Intel Xeon).", "RPBE single point on a slab, with a search for lower electronic states, 2 runs (125 to 156 atoms): 152 to 528 s each on 16 vCPUs (AMD EPYC, Intel Xeon).", "rev-vdW-DF2 single point on a slab, with a search for lower electronic states (125 atoms): 294 s on 16 vCPUs (Intel Xeon).", "rev-vdW-DF2 force constants of an adsorbate by finite differences in the DFT code, 6 runs (156 atoms): 1,593 to 2,213 s each on 16 vCPUs (AMD EPYC, Intel Xeon)."]}